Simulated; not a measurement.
{"formula": "TiFe6Sn6", "space_group": "P6/mmm", "property": "magnetocrystalline anisotropy and orbital moments", "method": {"name": "r²SCAN with spin–orbit coupling, in the projected form, by second variation, summed by tetrahedra, without the spins' canting", "program": "dft", "known_error": "On 20 ferromagnetic metals in our tests, given their measured structures and orders, it had the measured easy direction for 16 and the anisotropy constant within a factor of two for 10, but another order can reverse its sign. r²SCAN has no unique form for spins that can tilt. On 60 random magnets with small cells, in the DFT code but with smearing, older PAW data and coarser k-meshes, the spin–orbit part in its multicollinear form, which we trust less, differed from the projected form's by a median of 21%, and had the other sign for 6."}, "notes": ["The anisotropy is for 0 K, and includes the dipolar energy. We haven't tested the orbital moments against measurements.", "The remaining notes are on the crystal's structure and ground state.", "r²SCAN puts the magnetic metals Cr, Fe and Co too low in energy beside many of their compounds, so one that has been made can seem unstable, most of all where that element is among its competing phases. r²SCAN puts grey tin, the reference for Sn, about 0.1 eV per atom too far below white tin, the metal (against the real difference in Mehl et al., arXiv:2010.07168). So a metal's formation energy can be about 0.1 eV too high for each Sn atom, as our fit to measured intermetallics also finds, with a wide scatter. That changes its energy above the hull only where elemental Sn is a competing phase.", "r²SCAN can give a metal moments that are too large, or that the real one lacks, and can choose the wrong order."], "values": {"anisotropy_constant_MJ_per_m3": -1.88, "anisotropy_energy_meV_per_magnetic_atom": -0.43, "easy_plane_at_right_angles_to": "c", "direction_is_clear_of_the_k_point_error": true, "orbital_moments_μB": {"spins along c": {"Fe": 0.07}, "spins along a": {"Fe": 0.074}}}, "structure": {"cell": {"a": 5.323, "c": 8.918}, "sites": [["Ti", "1a", 0, 0, 0], ["Fe", "6i", 0.5, 0, 0.2476], ["Sn", "2c", "1/3", "2/3", 0], ["Sn", "2d", "1/3", "2/3", 0.5], ["Sn", "2e", 0, 0, 0.3193]], "relaxed_in": "r²SCAN", "starting_structure": "a guess, made by putting other elements into a known structure and scaling its cell"}, "ground_state": {"method": "r²SCAN", "program": "dft", "energy_above_hull_meV_per_atom": 76, "magnetic_order": "antiferromagnetic"}, "notes_on_the_results": {"notes": ["In the calculated order, spins are parallel out to 2.66 Å, and opposed in all of the Fe–Fe pairs at 4.42 Å and in all at 4.50 Å. The real crystal's pattern can be another.", "Spin–orbit coupling is added to the collinear state by second variation. In r²SCAN the spin moments within atomic spheres are Fe ±2.69 μB.", "The spins lie in the plane at right angles to c. Along c they cost 0.43 meV per magnetic atom more, so K = −1.88 MJ/m³, to within about 0.02 from the k-points and how they are summed.", "In meV per magnetic atom, the energy along a less that along c is made of −0.316 from spin–orbit coupling in second variation with smearing, +0.000 from removing the smearing and −0.110 from the dipolar fields between the atoms (without a sample's shape). Half the change in each element's spin–orbit energy is Ti −0.009, Fe +0.073, Sn −0.377. That splits what two elements cause together equally between them, and would add up to the first part if second order were exact.", "Orbital moments are means over a site's atoms, projected on orthogonalised (Löwdin) atomic orbitals, in second variation, and positive where parallel to the atom's spin.", "The dipolar part is summed over the spin density of the run without spin–orbit coupling. It leaves out each atom's field on itself, taking an atom to be all the points that lie nearest to it.", "In its projected form, r²SCAN sees the spin density only along the direction that is being tested, so a tilt of the spins away from that direction has no exchange field. Symmetry lets the spins cant when they lie along some of these directions. The projected form leaves out the energy of that canting, which can exceed the whole anisotropy, and reverse its sign.", "The finest k-mesh has 1,960 points. The directions' energies are summed on it by tetrahedra, which have no smearing but converge more slowly with the k-mesh. The density, the spin and orbital moments and the elements' shares have a Gaussian smearing of 0.1 eV. The PAW data and the cutoff, of 561 eV, are the defaults of the DFT code."]}, "run_times": {"this_property": ["r²SCAN single point (13 atoms, 245 k-points, spin-polarised): 50 s on 4 vCPUs (Intel Xeon).", "NumPy and SciPy, dipolar sum over the spin density: 11 s on 4 vCPUs (Intel Xeon).", "r²SCAN single point with force-theorem magnetic anisotropy, continued from the converged state (13 atoms, 245 k-points, 1,960-point k-mesh for the non-self-consistent bands, spin-polarised): 6.2 min on 4 vCPUs (Intel Xeon).", "Together these used 29 vCPU-minutes."]}}